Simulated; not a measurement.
{"formula": "Ba9Sn3N2", "space_group": "P-3m1", "property": "surface energy and work function", "of": {"face": "(1 0 -1 0)", "terminations": ["2 Ba, with SnN at 1.07 Å beneath it as cut", "BaSn, with 2 Ba at 1.18 Å beneath it as cut"]}, "method": {"name": "r²SCAN on a slab", "program": "dft", "known_error": "In our r²SCAN tests, work functions were 0.2 eV too low on average and up to 0.7 (37 faces of 16 crystals), and five elements' mean surface energies within 21% of measurement; compounds' are untested."}, "notes": ["The surface stress is rough: in our test on one face of a metal, it went from 0.8 to 1.9 N/m with the mesh and the thickness.", "The cut breaks 13.2 Ba–Sn (3.91 to 3.94 Å) and 1.3 Ba–N (2.87 Å) bonds per nm², for the two new faces together.", "The slab's two sides differ, so its energy and stress are their means, and any pair of numbers is in the order of the terminations.", "The slab is bare and stoichiometric. A learned potential (PET-OMat) chose its cut and starting positions, from which r²SCAN relaxed it, with its middle held. A reconstruction may have been missed, and no other thickness was tried.", "The values leave out spin–orbit coupling."], "caution": "Some of these results are doubtful; see the notes after them.", "values": {"mean_surface_energy_J_per_m2": 0.47, "work_function_eV": [2.16, 2.65], "mean_tensile_surface_stress_averaged_over_directions_N_per_m": 0.2, "outer_atoms_move_out_from_slab_middle_A": [{"Ba": -0.24}, {"Ba": -0.27, "Sn": -0.53}]}, "structure": {"cell": {"a": 7.828, "c": 9.646}, "sites": [["Ba", "3e", 0.5, 0, 0], ["Ba", "6i", 0.1748, 0.8252, 0.3229], ["Sn", "1a", 0, 0, 0], ["Sn", "2d", "1/3", "2/3", 0.665], ["N", "2d", "1/3", "2/3", 0.1831]], "relaxed_in": "r²SCAN", "starting_structure": "a calculated one from the Alexandria database", "slab": {"atoms": 28, "thickness_A": 13.6, "surface_cell": {"a": 7.83, "b": 9.65, "gamma": 90.0}}}, "ground_state": {"method": "r²SCAN", "program": "dft", "energy_above_hull_meV_per_atom": 0, "magnetic_order": "none"}, "notes_on_the_results": {"notes": ["Those differ slightly, which adds to the error of any difference between the runs, and can by itself fail a check.", "Another cut of this face gives 0.48 J/m².", "The remaining notes are on the crystal's structure and ground state.", "The ground state's bands, in r²SCAN, touch or overlap only slightly, and that functional can close a real gap."]}, "run_times": {"this_property": ["The learned potential PET-OMat, first guess at the structure, which DFT may not use (14 atoms): 11 s on 4 vCPUs (AMD EPYC).", "The learned potential PET-OMat, screening and relaxations of candidate slabs, 3 runs (at most 112 atoms): from 91 s (1 face) to 6.5 min (12 faces) on 16 vCPUs (Intel Xeon), summing to 10 min.", "r²SCAN relaxation in a fixed cell, 4 runs (cell with vacuum): from 11 s (28 atoms, 25 k-points, 5 steps) to 2.7 min (56 atoms, 10 k-points, 5 steps) on 16 vCPUs, summing to 5.8 min.", "r²SCAN single point, 7 runs: from 12 s (28 atoms, 49 k-points, cell with vacuum) to 2.1 min (56 atoms, 21 k-points, cell with vacuum) on 16 vCPUs, summing to 7.2 min.", "r²SCAN single point (28 atoms, 49 k-points, cell with vacuum): 1.9 min on 16 vCPUs (Intel Xeon).", "Together these used 6.7 vCPU-hours.", "These runs were for 4 cuts of its faces together."]}}